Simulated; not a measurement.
{"formula": "PON", "space_group": "P3_2", "property": "refractive index and optical absorption", "method": {"name": "r²SCAN by independent particles, moved to HSE06's gap, without excitons, local fields, phonons or spin–orbit coupling", "program": "dft", "known_error": "In our tests on 54 crystals with direct gaps over 1.2 eV, it missed the refractive index measured below the gap by 3% on average, while Abbe numbers were about a quarter too high, and absorption near the edge was often only half the measured."}, "notes": ["The onsets share the error of HSE06's gap. In our tests on 19 crystals other than halides to which it gave over 6 eV, HSE06 missed the measured gap, mostly an edge of absorption, by 0.65 eV on average, and was usually too narrow.", "Coordinates of k are in the reciprocal axes of the conventional cell.", "The remaining notes are on the crystal's structure and ground state.", "The gap in r²SCAN is typically 20 to 30% too narrow, by our tests."], "values": {"refractive_index_at_long_wavelengths": 1.79, "electronic_permittivity": 3.19, "refractive_index_at_589_nm": 1.81, "refractive_index_at_589_nm_by_polarisation": {"across c": 1.8, "along c": 1.82}, "birefringence_at_long_wavelengths": 0.015, "birefringence_at_589_nm": 0.017, "abbe_number": 61, "onset_of_direct_absorption_at_1_per_μm_eV": 7.42, "onset_above_band_gap_eV": 0.25, "onset_of_direct_absorption_at_10_per_μm_eV": 7.44, "direct_absorption_at_589_nm_per_μm": 0, "efficiency_of_an_ideal_solar_cell_0.5_μm_thick_by_direct_absorption_percent": 0.0}, "structure": {"cell": {"a": 4.713, "c": 5.229}, "sites": [["P", "3a", 0.0132, 0.4722, 0], ["O", "3a", 0.4255, 0.2856, 0.4344], ["N", "3a", 0.12, 0.7333, 0.2167]], "relaxed_in": "r²SCAN", "starting_structure": "a calculated one from the Alexandria database"}, "ground_state": {"method": "r²SCAN", "program": "dft", "energy_above_hull_meV_per_atom": 27, "magnetic_order": "none"}, "notes_on_the_results": {"notes": ["Every transition is moved up by 1.00 eV, which makes the least direct gap 7.42 eV, as in HSE06. The band gap in HSE06 is 7.17 eV, and without phonons nothing is absorbed between the two.", "The transition across r²SCAN's least direct gap, at a point near k = (0.28, −0.11, 0.18), is allowed: its Kane energy 2|p|²/m is 1.18 eV, as a mean over polarisations (0.67 across c and 2.2 along c).", "Up to 14 eV, the mean ε₂, smoothed by 0.1 eV, has peaks of 3.9 at 9.3 eV, 4.5 at 10.1 eV and 3.5 at 12.1 eV.", "The remaining notes are on the crystal's structure and ground state.", "The crystal lies 27 meV per atom above another structure of this formula, one from the Materials Project in space group I2_12_12_1."]}, "run_times": {"this_property": ["HSE06 single point with band energies (9 atoms, 4×4×4 k-mesh, bands at 2 k-points): 10 s on 16 vCPUs (AMD EPYC).", "r²SCAN single point with independent-particle optics (9 atoms, 180 k-points, 50 bands, k·p interpolation between the k-points): 20 s on 4 vCPUs (AMD EPYC).", "r²SCAN single point with independent-particle optics (9 atoms, 180 k-points, 1 k-point for the optics, 18 empty bands): 8 s on 4 vCPUs (AMD EPYC).", "Together these used 4.5 vCPU-minutes."]}}